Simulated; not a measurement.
{"formula": "BaRhAuSb2", "space_group": "P4/nmm", "property": "plasma frequency and Fermi velocity", "method": {"name": "r²SCAN+rVV10", "program": "The DFT code and BoltzTraP2 26.3.1", "known_error": "In our tests on 28 metals, its plasma frequencies missed the measured ones by 13% in the median and were mostly too high, most of all in the magnets Fe and FeSn, at 1.7 and 2.6 times the measured."}, "notes": ["BoltzTraP2 interpolated the bands from 4887 irreducible k-points. The sums over the Fermi surface are at 300 K, without spin–orbit coupling. The plasma frequency is Drude's, unscreened. All electrons are taken to have one mean free path λ, which isn't calculated. Correlations that make electrons heavier are left out."], "values": {"plasma_frequency_eV": 4.59, "rms_fermi_velocity_1e5_m_per_s": 6.9, "resistivity_times_mean_free_path_1e-16_ohm_m2": 16.9, "lowest_plasma_frequency_eV": 3.48, "highest_plasma_frequency_eV": 5.06, "resistivity_times_mean_free_path_along_best_axis_1e-16_ohm_m2": 14.2, "resistivity_times_mean_free_path_along_worst_axis_1e-16_ohm_m2": 27.4}, "structure": {"origin_choice": 2, "cell": {"a": 4.777, "c": 10.644}, "sites": [["Ba", "2c", 0.25, 0.25, 0.2466], ["Rh", "2c", 0.25, 0.25, 0.6085], ["Au", "2a", 0.75, 0.25, 0], ["Sb", "2b", 0.75, 0.25, 0.5], ["Sb", "2c", 0.25, 0.25, 0.8544]], "relaxed_in": "r²SCAN+rVV10", "starting_structure": "a calculated one from the Open Quantum Materials Database"}, "ground_state": {"method": "r²SCAN+rVV10", "program": "dft", "energy_above_hull_meV_per_atom": 71, "magnetic_order": "none"}, "notes_on_the_results": {"notes": ["The plasma frequency is 5.06 eV in the ab plane and 3.48 along c, with a root mean square of 4.59. On their own k-mesh, these sums have 0.41 states per eV and atom at the Fermi level.", "The resistivity times λ is 14.2 × 10⁻¹⁶ Ω m² in the ab plane and 27.4 along c, with a harmonic mean of 16.9.", "The remaining notes are on the crystal's structure and ground state.", "The crystal's relaxation began in space group P2_1/m with 10 atoms in the primitive cell, and ended within 0.03 Å of the higher symmetry of space group P4/nmm."]}, "run_times": {"this_property": ["r²SCAN+rVV10 single point with band energies, 13 runs (10 atoms, 196 k-points): from 20 s (bands at 88 k-points) to 72 s (bands at 320 k-points) on 16 vCPUs (Intel Xeon), summing to 9.3 min.", "BoltzTraP2, band interpolation and Boltzmann transport, 4 runs (10 atoms, 6 bands): from 4 s (88 irreducible k-points) to 16 s (1,712 irreducible k-points) on 4 vCPUs (Intel Xeon), summing to 32 s.", "BoltzTraP2, band interpolation and Boltzmann transport (10 atoms, 6 bands, 4,887 irreducible k-points): 69 s on 32 vCPUs (AMD EPYC).", "Together these used 3.1 vCPU-hours."]}}